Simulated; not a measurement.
{"series": "Core levels of the products of the adsorption of CO2 on hydroxylated amorphous oxides", "what_changes": "the oxide", "about": "These values are gathered from the members' own records, and the series may have further members that aren't given here. A pair of members is compared in the methods that have both. The methods disagree on it if two put it in opposite orders, each by more than any stated margin, and it's otherwise too close to tell if one is within that margin. Signs are counted likewise. A percentage is null where the mean size is within the margin. Agreement between methods doesn't show that they're right.", "quantities": [{"quantity": "O 1s binding energy from the clean face's vacuum level, in eV", "methods_and_checks": ["Plane-wave PAW DFT in VASP 6.6.1, as the difference of total energies with and without a core hole, corrected on a surface for the hole's periodic images. Each functional takes the same structure, which r²SCAN+rVV10 in our DFT code relaxed, mostly from a learned potential's proposal. Each element's binding energies are tied to one measured line, so the functionals' agreement on their size shows little, and it's their changes between members that test them. The runs have a frozen core, and on our test molecules r²SCAN's 2p shifts of Al, Si, P and S were on average 6 to 7% larger than all-electron PySCF's, by up to 0.6 eV, and some metals' were off by as large a share or more. A small shift whose initial- and final-state parts nearly cancel can be off by a larger one. A member with unlike atoms of an element gives the sort that its note names. Unless the quantity names an element, that atom can be of another element from one member to the next, as the one that binds comes first. Outside metals each face has its own zero, its vacuum level, so a change of binding energy between faces includes that of their potentials, and spectra wouldn't show it as it stands. Members can differ in their site and coverage, and their own records have the known errors."], "members": [{"member": "amorphous Al₂O₃ with 7.2 OH per nm²", "note": "1s of O in CO2, bonded to C, and to Al of the surface", "r²SCAN": 537.73, "HSE06": 537.7, "PBEsol": 537.73}, {"member": "amorphous SiO₂ with 4.1 OH per nm²", "note": "1s of O in CO2, bonded to C, and to Si of the surface; its sort is unchecked against measurements", "r²SCAN": 539.53, "HSE06": 539.55, "PBEsol": 539.47}, {"member": "amorphous InGaZnO₄ with 6.9 OH per nm²", "note": "1s of O in CO2, bonded to C, and to 2 Zn of the surface; its sort is unchecked against measurements", "r²SCAN": 537.08, "HSE06": 537.12, "PBEsol": 537.04}, {"member": "amorphous HfO₂ with 6.7 OH per nm²", "note": "1s of O in CO2, bonded to C, and to Hf of the surface; its sort is unchecked against measurements", "r²SCAN": 536.27, "HSE06": 536.27, "PBEsol": 536.28}], "agreement": {"margin": 0.1, "all methods": {"on_each_member's_sign": {"agree": 4, "disagree": 0}, "on_each_pair's_order": {"agree": 6, "disagree": 0}}, "HSE06 against r²SCAN": {"on_each_member's_sign": {"agree": 4, "disagree": 0}, "on_each_pair's_order": {"agree": 6, "disagree": 0}, "mean_difference": 0.0075, "mean_absolute_difference_as_percent_of_the_mean_size": 0.0, "mean_absolute_difference_in_changes_between_members_as_percent_of_their_mean_size": 2.2}, "PBEsol against r²SCAN": {"on_each_member's_sign": {"agree": 4, "disagree": 0}, "on_each_pair's_order": {"agree": 6, "disagree": 0}, "mean_difference": -0.0225, "mean_absolute_difference_as_percent_of_the_mean_size": 0.0, "mean_absolute_difference_in_changes_between_members_as_percent_of_their_mean_size": 2.4}}}, {"quantity": "shift from free CO2's O bonded to C, in eV", "methods_and_checks": ["Plane-wave PAW DFT in VASP 6.6.1, as the difference of total energies with and without a core hole, corrected on a surface for the hole's periodic images. Each functional takes the same structure, which r²SCAN+rVV10 in our DFT code relaxed, mostly from a learned potential's proposal. Each element's binding energies are tied to one measured line, so the functionals' agreement on their size shows little, and it's their changes between members that test them. The runs have a frozen core, and on our test molecules r²SCAN's 2p shifts of Al, Si, P and S were on average 6 to 7% larger than all-electron PySCF's, by up to 0.6 eV, and some metals' were off by as large a share or more. A small shift whose initial- and final-state parts nearly cancel can be off by a larger one. A member with unlike atoms of an element gives the sort that its note names. Unless the quantity names an element, that atom can be of another element from one member to the next, as the one that binds comes first. Outside metals each face has its own zero, its vacuum level, so a change of binding energy between faces includes that of their potentials, and spectra wouldn't show it as it stands. Members can differ in their site and coverage, and their own records have the known errors."], "members": [{"member": "amorphous Al₂O₃ with 7.2 OH per nm²", "note": "1s of O in CO2, bonded to C, and to Al of the surface; counted from free CO2's O bonded to C", "r²SCAN": -3.72, "HSE06": -3.72, "PBEsol": -3.69}, {"member": "amorphous SiO₂ with 4.1 OH per nm²", "note": "1s of O in CO2, bonded to C, and to Si of the surface; counted from free CO2's O bonded to C; its sort is unchecked against measurements", "r²SCAN": -1.91, "HSE06": -1.87, "PBEsol": -1.95}, {"member": "amorphous InGaZnO₄ with 6.9 OH per nm²", "note": "1s of O in CO2, bonded to C, and to 2 Zn of the surface; counted from free CO2's O bonded to C; its sort is unchecked against measurements", "r²SCAN": -4.36, "HSE06": -4.3, "PBEsol": -4.38}, {"member": "amorphous HfO₂ with 6.7 OH per nm²", "note": "1s of O in CO2, bonded to C, and to Hf of the surface; counted from free CO2's O bonded to C; its sort is unchecked against measurements", "r²SCAN": -5.18, "HSE06": -5.16, "PBEsol": -5.14}], "agreement": {"margin": 0.1, "all methods": {"on_each_member's_sign": {"agree": 4, "disagree": 0}, "on_each_pair's_order": {"agree": 6, "disagree": 0}}, "HSE06 against r²SCAN": {"on_each_member's_sign": {"agree": 4, "disagree": 0}, "on_each_pair's_order": {"agree": 6, "disagree": 0}, "mean_difference": 0.03, "mean_absolute_difference_as_percent_of_the_mean_size": 0.8, "mean_absolute_difference_in_changes_between_members_as_percent_of_their_mean_size": 1.9}, "PBEsol against r²SCAN": {"on_each_member's_sign": {"agree": 4, "disagree": 0}, "on_each_pair's_order": {"agree": 6, "disagree": 0}, "mean_difference": 0.0025, "mean_absolute_difference_in_changes_between_members_as_percent_of_their_mean_size": 2.8}}}, {"quantity": "C 1s binding energy from the clean face's vacuum level, in eV", "methods_and_checks": ["Plane-wave PAW DFT in VASP 6.6.1, as the difference of total energies with and without a core hole, corrected on a surface for the hole's periodic images. Each functional takes the same structure, which r²SCAN+rVV10 in our DFT code relaxed, mostly from a learned potential's proposal. Each element's binding energies are tied to one measured line, so the functionals' agreement on their size shows little, and it's their changes between members that test them. The runs have a frozen core, and on our test molecules r²SCAN's 2p shifts of Al, Si, P and S were on average 6 to 7% larger than all-electron PySCF's, by up to 0.6 eV, and some metals' were off by as large a share or more. A small shift whose initial- and final-state parts nearly cancel can be off by a larger one. A member with unlike atoms of an element gives the sort that its note names. Unless the quantity names an element, that atom can be of another element from one member to the next, as the one that binds comes first. Outside metals each face has its own zero, its vacuum level, so a change of binding energy between faces includes that of their potentials, and spectra wouldn't show it as it stands. Members can differ in their site and coverage, and their own records have the known errors."], "members": [{"member": "amorphous Al₂O₃ with 7.2 OH per nm²", "note": "1s of C in CO2, bonded to 2 O, and to O of the surface; its own record has a doubt. Its energy was slow to settle, probably as electrons drifted into a level that the hole pulls down, so every functional's value may include some or all of that transfer.", "r²SCAN": 295.49, "HSE06": 295.78, "PBEsol": 295.25}, {"member": "amorphous SiO₂ with 4.1 OH per nm²", "note": "1s of C in CO2, bonded to 2 O, and to O of the surface; its own record has a doubt; its sort is unchecked against measurements. Its energy was slow to settle, probably as electrons drifted into a level that the hole pulls down, so every functional's value may include some or all of that transfer.", "HSE06": 297.01, "PBEsol": 296.43}, {"member": "amorphous InGaZnO₄ with 6.9 OH per nm²", "note": "1s of C in CO2, bonded to 2 O, and to O of the surface; its own record has a doubt; its sort is unchecked against measurements. Its energy was slow to settle, probably as electrons drifted into a level that the hole pulls down, so every functional's value may include some or all of that transfer.", "r²SCAN": 294.87, "HSE06": 295.28, "PBEsol": 294.56}, {"member": "amorphous HfO₂ with 6.7 OH per nm²", "note": "1s of C in CO2, bonded to 2 O, and to O of the surface; its own record has a doubt; its sort is unchecked against measurements. Its energy was slow to settle, probably as electrons drifted into a level that the hole pulls down, so every functional's value may include some or all of that transfer.", "r²SCAN": 294.15, "HSE06": 294.44, "PBEsol": 293.92}]}, {"quantity": "shift from free CO2's C bonded to 2 O, in eV", "methods_and_checks": ["Plane-wave PAW DFT in VASP 6.6.1, as the difference of total energies with and without a core hole, corrected on a surface for the hole's periodic images. Each functional takes the same structure, which r²SCAN+rVV10 in our DFT code relaxed, mostly from a learned potential's proposal. Each element's binding energies are tied to one measured line, so the functionals' agreement on their size shows little, and it's their changes between members that test them. The runs have a frozen core, and on our test molecules r²SCAN's 2p shifts of Al, Si, P and S were on average 6 to 7% larger than all-electron PySCF's, by up to 0.6 eV, and some metals' were off by as large a share or more. A small shift whose initial- and final-state parts nearly cancel can be off by a larger one. A member with unlike atoms of an element gives the sort that its note names. Unless the quantity names an element, that atom can be of another element from one member to the next, as the one that binds comes first. Outside metals each face has its own zero, its vacuum level, so a change of binding energy between faces includes that of their potentials, and spectra wouldn't show it as it stands. Members can differ in their site and coverage, and their own records have the known errors."], "members": [{"member": "amorphous Al₂O₃ with 7.2 OH per nm²", "note": "1s of C in CO2, bonded to 2 O, and to O of the surface; counted from free CO2's C bonded to 2 O; its own record has a doubt. Its energy was slow to settle, probably as electrons drifted into a level that the hole pulls down, so every functional's value may include some or all of that transfer.", "r²SCAN": -2.14, "HSE06": -2.13, "PBEsol": -2.13}, {"member": "amorphous SiO₂ with 4.1 OH per nm²", "note": "1s of C in CO2, bonded to 2 O, and to O of the surface; counted from free CO2's C bonded to 2 O; its own record has a doubt; its sort is unchecked against measurements. Its energy was slow to settle, probably as electrons drifted into a level that the hole pulls down, so every functional's value may include some or all of that transfer.", "PBEsol": -0.95}, {"member": "amorphous InGaZnO₄ with 6.9 OH per nm²", "note": "1s of C in CO2, bonded to 2 O, and to O of the surface; counted from free CO2's C bonded to 2 O; its own record has a doubt; its sort is unchecked against measurements. Its energy was slow to settle, probably as electrons drifted into a level that the hole pulls down, so every functional's value may include some or all of that transfer.", "r²SCAN": -2.76, "HSE06": -2.64, "PBEsol": -2.82}, {"member": "amorphous HfO₂ with 6.7 OH per nm²", "note": "1s of C in CO2, bonded to 2 O, and to O of the surface; counted from free CO2's C bonded to 2 O; its own record has a doubt; its sort is unchecked against measurements. Its energy was slow to settle, probably as electrons drifted into a level that the hole pulls down, so every functional's value may include some or all of that transfer.", "r²SCAN": -3.47, "HSE06": -3.47, "PBEsol": -3.45}]}, {"quantity": "shift from the substrate's own line, of a surface atom that the species has changed, in eV", "methods_and_checks": ["Plane-wave PAW DFT in VASP 6.6.1, as the difference of total energies with and without a core hole, corrected on a surface for the hole's periodic images. Each functional takes the same structure, which r²SCAN+rVV10 in our DFT code relaxed, mostly from a learned potential's proposal. Each element's binding energies are tied to one measured line, so the functionals' agreement on their size shows little, and it's their changes between members that test them. The runs have a frozen core, and on our test molecules r²SCAN's 2p shifts of Al, Si, P and S were on average 6 to 7% larger than all-electron PySCF's, by up to 0.6 eV, and some metals' were off by as large a share or more. A small shift whose initial- and final-state parts nearly cancel can be off by a larger one. A member with unlike atoms of an element gives the sort that its note names. Unless the quantity names an element, that atom can be of another element from one member to the next, as the one that binds comes first. Outside metals each face has its own zero, its vacuum level, so a change of binding energy between faces includes that of their potentials, and spectra wouldn't show it as it stands. Members can differ in their site and coverage, and their own records have the known errors."], "members": [{"member": "amorphous Al₂O₃ with 7.2 OH per nm²", "note": "2p3/2 of surface Al bonded to 4 O, and to O of the species", "r²SCAN": 1.1, "HSE06": 1.12, "PBEsol": 1.07}, {"member": "amorphous SiO₂ with 4.1 OH per nm²", "note": "1s of surface O bonded to Si, and to C of the species; its sort is unchecked against measurements", "r²SCAN": 1.29, "HSE06": 1.32, "PBEsol": 1.25}, {"member": "amorphous InGaZnO₄ with 6.9 OH per nm²", "note": "3d5/2 of surface In bonded to 4 O, and to O of the species; its sort is unchecked against measurements", "r²SCAN": 0.84, "HSE06": 0.89, "PBEsol": 0.83}, {"member": "amorphous HfO₂ with 6.7 OH per nm²", "note": "4f7/2 of surface Hf bonded to 5 O, and to O of the species; its sort is unchecked against measurements", "r²SCAN": 0.48, "HSE06": 0.53, "PBEsol": 0.44}], "agreement": {"margin": 0.1, "all methods": {"on_each_member's_sign": {"agree": 4, "disagree": 0}, "on_each_pair's_order": {"agree": 6, "disagree": 0}}, "HSE06 against r²SCAN": {"on_each_member's_sign": {"agree": 4, "disagree": 0}, "on_each_pair's_order": {"agree": 6, "disagree": 0}, "mean_difference": 0.0375, "mean_absolute_difference_as_percent_of_the_mean_size": 4.0, "mean_absolute_difference_in_changes_between_members_as_percent_of_their_mean_size": 4.1}, "PBEsol against r²SCAN": {"on_each_member's_sign": {"agree": 4, "disagree": 0}, "on_each_pair's_order": {"agree": 6, "disagree": 0}, "mean_difference": -0.03, "mean_absolute_difference_as_percent_of_the_mean_size": 3.2, "mean_absolute_difference_in_changes_between_members_as_percent_of_their_mean_size": 3.7}}}]}